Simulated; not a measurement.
{"formula": "La2AgScSe5", "space_group": "Cmc2_1", "property": "spin–orbit splittings at the band edges", "method": {"name": "r²SCAN with spin–orbit coupling", "program": "dft", "known_error": "In our tests on 11 semiconductors with no atom heavier than tellurium, r²SCAN's split-off energies were typically 5% under the measured ones (in Carrier and Wei, arXiv:cond-mat/0403409), while its gaps are usually too narrow, and its spin splittings have had only one test against measurement (Sakano et al., arXiv:1205.3005)."}, "notes": ["The bands, and so the gap, were made self-consistent with spin–orbit coupling, with no atom moved.", "Coordinates of k are in the reciprocal axes of the conventional cell.", "The remaining notes are on the crystal's structure and ground state.", "r²SCAN+rVV10 puts Cu's and Ag's filled d levels too high, so such a compound's gap is typically 0.6 to 1.1 eV too narrow, and can close."], "caution": "Some of these results are doubtful; see the notes after them.", "structure": {"cell": {"a": 4.132, "b": 17.366, "c": 12.358}, "sites": [["Ag", "4a", 0, 0.0572, 0], ["La", "4a", 0, 0.3728, 0.1464], ["La", "4a", 0, 0.3888, 0.7671], ["Sc", "4a", 0, 0.3049, 0.4427], ["Se", "4a", 0, 0.0038, 0.6854], ["Se", "4a", 0, 0.1461, 0.4524], ["Se", "4a", 0, 0.1967, 0.0985], ["Se", "4a", 0, 0.2134, 0.7948], ["Se", "4a", 0, 0.4491, 0.3822]], "relaxed_in": "r²SCAN+rVV10", "starting_structure": "a calculated one from the Alexandria database"}, "values": {"r²SCAN_gap_without_the_coupling_eV": 0.39, "r²SCAN_gap_with_the_coupling_eV": 0.38, "valence_top_at": "Γ", "conduction_bottom_at": "zone-boundary point k = (0, 1, 0)", "valence_spin_splitting_meV": 0, "valence_spin_splitting_coefficient_α_eV_Å": 0.09, "conduction_spin_splitting_meV": 0, "conduction_spin_splitting_coefficient_α_eV_Å": 0.1}, "ground_state": {"method": "r²SCAN+rVV10", "program": "dft", "energy_above_hull_meV_per_atom": 44, "magnetic_order": "none"}, "notes_on_the_results": {"notes": ["r²SCAN's gap with the coupling, 0.38 eV, is well under HSE06's with spin–orbit coupling, 0.74, which can make the spin splittings many times too large.", "Without the coupling, neither edge is a threefold level that lies clear of the other bands, so no split-off energy is given.", "Spins at the valence edge: the band's two branches lie within 1 meV of each other. Near Γ they part by 2αk, with a linear coefficient α of 0.09 eV Å along [1 0 0] and next to nothing across it. The spins keep mostly to one axis, along [0 1 0]. Their component along it makes up 95% of their squared length, with each direction of k weighted by its splitting squared. Rashba's pattern makes up 73% of the spins' squared length, with the same weights.", "Spins at the conduction edge: the band's two branches lie within 1 meV of each other. Near the zone-boundary point k = (0, 1, 0) they part by 2αk, with a linear coefficient α of 0.10 eV Å along [1 0 0], under 0.05 along [0 1 0], and next to nothing at right angles to both. The spins mix Rashba's pattern with Dresselhaus's. Their component along any one axis makes up at most 87% of their squared length, with each direction of k weighted by its splitting squared. Rashba's pattern makes up 16% of the spins' squared length, with the same weights."]}, "run_times": {"this_property": ["r²SCAN single point (18 atoms, 24 k-points): 25 s on 4 vCPUs (AMD EPYC).", "r²SCAN single point (18 atoms, 120 k-points): 17 s on 16 vCPUs (AMD EPYC).", "r²SCAN single point with band energies, 3 runs (18 atoms, 81 k-points): from 16 s (bands at 14 k-points) to 38 s (bands at 86 k-points) on 16 vCPUs (AMD EPYC), summing to 73 s.", "r²SCAN+SOC single point with band energies (18 atoms, 40 k-points, with a search for the band edges over many further k-points): 2.6 min on 16 vCPUs (AMD EPYC).", "Together these used 67 vCPU-minutes."]}}